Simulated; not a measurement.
{"series": "On surfaces of GaF₃, a metal atom takes 2 Cl in exchange for the surface's halide", "what_changes": "the face or the site", "about": "These values are gathered from the members' own records, and the series may have further members that aren't given here. A pair of members is compared in the methods that have both. The methods disagree on it if two put it in opposite orders, each by more than any stated margin, and it's otherwise too close to tell if one is within that margin. Signs are counted likewise. A percentage is null where the mean size is within the margin. Agreement between methods doesn't show that they're right.", "quantities": [{"quantity": "the energy to take up the last ligand from its acid, in eV", "methods_and_checks": ["A model of a step in thermal atomic layer etching. Materials and reagents are varied systematically, so this pair needn't be a known or workable etch. Each value is the energy of its equation's right side less the left, so a large positive one is a very unfavourable step. What isn't in square brackets is a gas. Each gas is the one written molecule, though some would condense or form dimers, as those of Al and Ga do strongly. Plane-wave PAW DFT, with no zero-point terms. Learned potentials proposed the structures, r²SCAN+rVV10 converged them, and any other method is a single point on those. RPBE has no dispersion term, so can put a state that dispersion binds, as it does a large adsorbed molecule, far too high. This sort missed our check against the temperatures at which chlorosilanes and TiCl₄ begin to etch fluoride powders, which tests only an order. Over 17 cases, the energy of an atom's whole removal from one flat face in r²SCAN+rVV10 put 28 of 38 like pairs (74%) in the measured order, where the mark was 75% and chance gives 50%. Those cases rest on seven slabs, and no other ligand or sort of surface was tested. With two or more ligands on the atom, one search alone can miss a far lower form. "], "members": [{"member": "GaF₃(01-12) at its fivefold site", "note": "[Ga with 1 Cl] + HCl → [Ga with 2 Cl] + HF. By a learned potential, the surface with 2 Cl on its Ga atom and 2 F fewer is metastable by about 0.7 eV.", "r²SCAN+rVV10": 0.25, "HSE06-D3(BJ)": 0.16, "rev-vdW-DF2": 0.21, "RPBE": 0.47, "ωB97M-V": 0.24}, {"member": "GaF₃(01-12) at its sixfold site", "note": "[Ga with 1 Cl] + HCl → [Ga with 2 Cl] + HF. By a learned potential, the surface with 2 Cl on its Ga atom and 2 F fewer is metastable by about 0.5 eV.", "r²SCAN+rVV10": 0.17, "HSE06-D3(BJ)": 0.13, "rev-vdW-DF2": 0.14, "RPBE": 0.5, "ωB97M-V": 0.19}, {"member": "GaF₃(01-12) with one added GaF₃ unit", "note": "[Ga with 1 Cl] + HCl → [Ga with 2 Cl] + HF.", "r²SCAN+rVV10": -0.14, "HSE06-D3(BJ)": -0.26, "rev-vdW-DF2": -0.21, "RPBE": -0.07, "ωB97M-V": -0.16}, {"member": "amorphous GaF₃", "note": "[Ga with 1 Cl] + HCl → [Ga with 2 Cl] + HF. Its own record lists a doubt.", "r²SCAN+rVV10": -0.11, "HSE06-D3(BJ)": -0.21, "rev-vdW-DF2": -0.12, "RPBE": 0.09, "ωB97M-V": -0.1}], "agreement": {"margin": 0.03, "all methods but RPBE": {"on_each_member's_sign": {"agree": 4, "disagree": 0}, "on_each_pair's_order": {"agree": 4, "disagree": 0, "too_close_to_tell": 2}}, "all methods": {"on_each_member's_sign": {"agree": 3, "disagree": 1}, "on_each_pair's_order": {"agree": 4, "disagree": 0, "too_close_to_tell": 2}}, "HSE06-D3(BJ) against r²SCAN+rVV10": {"on_each_member's_sign": {"agree": 4, "disagree": 0}, "on_each_pair's_order": {"agree": 4, "disagree": 0, "too_close_to_tell": 2}, "mean_difference": -0.0875, "mean_absolute_difference_as_percent_of_the_mean_size": 52.2, "mean_absolute_difference_in_changes_between_members_as_percent_of_their_mean_size": 17.2}, "rev-vdW-DF2 against r²SCAN+rVV10": {"on_each_member's_sign": {"agree": 4, "disagree": 0}, "on_each_pair's_order": {"agree": 5, "disagree": 0, "too_close_to_tell": 1}, "mean_difference": -0.0375, "mean_absolute_difference_as_percent_of_the_mean_size": 22.4, "mean_absolute_difference_in_changes_between_members_as_percent_of_their_mean_size": 13.1}, "ωB97M-V against r²SCAN+rVV10": {"on_each_member's_sign": {"agree": 4, "disagree": 0}, "on_each_pair's_order": {"agree": 5, "disagree": 0, "too_close_to_tell": 1}, "mean_difference": 0.0, "mean_absolute_difference_as_percent_of_the_mean_size": 9.0, "mean_absolute_difference_in_changes_between_members_as_percent_of_their_mean_size": 9.7}, "RPBE against r²SCAN+rVV10": {"on_each_member's_sign": {"agree": 3, "disagree": 1}, "on_each_pair's_order": {"agree": 4, "disagree": 0, "too_close_to_tell": 2}, "mean_difference": 0.205, "mean_absolute_difference_as_percent_of_the_mean_size": 122.4, "mean_absolute_difference_in_changes_between_members_as_percent_of_their_mean_size": 55.2}}}, {"quantity": "the energy for the atom to leave with its ligands, in eV", "methods_and_checks": ["A model of a step in thermal atomic layer etching. Materials and reagents are varied systematically, so this pair needn't be a known or workable etch. Each value is the energy of its equation's right side less the left, so a large positive one is a very unfavourable step. What isn't in square brackets is a gas. Each gas is the one written molecule, though some would condense or form dimers, as those of Al and Ga do strongly. Plane-wave PAW DFT, with no zero-point terms. Learned potentials proposed the structures, r²SCAN+rVV10 converged them, and any other method is a single point on those. RPBE has no dispersion term, so can put a state that dispersion binds, as it does a large adsorbed molecule, far too high. This sort missed our check against the temperatures at which chlorosilanes and TiCl₄ begin to etch fluoride powders, which tests only an order. Over 17 cases, the energy of an atom's whole removal from one flat face in r²SCAN+rVV10 put 28 of 38 like pairs (74%) in the measured order, where the mark was 75% and chance gives 50%. Those cases rest on seven slabs, and no other ligand or sort of surface was tested. With two or more ligands on the atom, one search alone can miss a far lower form. "], "members": [{"member": "GaF₃(01-12) at its fivefold site", "note": "[Ga with 2 Cl] → [vacancy] + GaFCl₂. By a learned potential, the surface with 2 Cl on its Ga atom and 2 F fewer is metastable by about 0.7 eV. In r²SCAN+rVV10 the vacancy can heal by 1.1 eV.", "r²SCAN+rVV10": 3.77, "HSE06-D3(BJ)": 3.25, "rev-vdW-DF2": 2.83, "RPBE": 0.88, "ωB97M-V": 3.57}, {"member": "GaF₃(01-12) at its sixfold site", "note": "[Ga with 2 Cl] → [vacancy] + GaFCl₂. By a learned potential, the surface with 2 Cl on its Ga atom and 2 F fewer is metastable by about 0.5 eV. In r²SCAN+rVV10 the vacancy can heal by 1.0 eV.", "r²SCAN+rVV10": 3.91, "HSE06-D3(BJ)": 3.37, "rev-vdW-DF2": 2.95, "RPBE": 0.92, "ωB97M-V": 3.64}, {"member": "GaF₃(01-12) with one added GaF₃ unit", "note": "[Ga with 2 Cl] → [vacancy] + GaFCl₂.", "r²SCAN+rVV10": 2.65, "HSE06-D3(BJ)": 2.24, "rev-vdW-DF2": 1.94, "RPBE": 0.59, "ωB97M-V": 2.5}, {"member": "amorphous GaF₃", "note": "[Ga with 2 Cl] → [vacancy] + GaFCl₂. In r²SCAN+rVV10 the vacancy can heal by 0.1 eV. Its own record lists a doubt.", "r²SCAN+rVV10": 2.78, "HSE06-D3(BJ)": 2.52, "rev-vdW-DF2": 2.19, "RPBE": 1.17, "ωB97M-V": 2.67}], "agreement": {"margin": 0.03, "all methods but RPBE": {"on_each_member's_sign": {"agree": 4, "disagree": 0}, "on_each_pair's_order": {"agree": 6, "disagree": 0}}, "all methods": {"on_each_member's_sign": {"agree": 4, "disagree": 0}, "on_each_pair's_order": {"agree": 4, "disagree": 2}}, "HSE06-D3(BJ) against r²SCAN+rVV10": {"on_each_member's_sign": {"agree": 4, "disagree": 0}, "on_each_pair's_order": {"agree": 6, "disagree": 0}, "mean_difference": -0.432, "mean_absolute_difference_as_percent_of_the_mean_size": 13.2, "mean_absolute_difference_in_changes_between_members_as_percent_of_their_mean_size": 19.9}, "rev-vdW-DF2 against r²SCAN+rVV10": {"on_each_member's_sign": {"agree": 4, "disagree": 0}, "on_each_pair's_order": {"agree": 6, "disagree": 0}, "mean_difference": -0.8, "mean_absolute_difference_as_percent_of_the_mean_size": 24.4, "mean_absolute_difference_in_changes_between_members_as_percent_of_their_mean_size": 28.1}, "ωB97M-V against r²SCAN+rVV10": {"on_each_member's_sign": {"agree": 4, "disagree": 0}, "on_each_pair's_order": {"agree": 6, "disagree": 0}, "mean_difference": -0.182, "mean_absolute_difference_as_percent_of_the_mean_size": 5.6, "mean_absolute_difference_in_changes_between_members_as_percent_of_their_mean_size": 11.1}, "RPBE against r²SCAN+rVV10": {"on_each_member's_sign": {"agree": 4, "disagree": 0}, "on_each_pair's_order": {"agree": 4, "disagree": 2}, "mean_difference": -2.39, "mean_absolute_difference_as_percent_of_the_mean_size": 72.8, "mean_absolute_difference_in_changes_between_members_as_percent_of_their_mean_size": 104.2}}}, {"quantity": "the energy of the whole removal from this site, in eV", "methods_and_checks": ["A model of a step in thermal atomic layer etching. Materials and reagents are varied systematically, so this pair needn't be a known or workable etch. Each value is the energy of its equation's right side less the left, so a large positive one is a very unfavourable step. What isn't in square brackets is a gas. Each gas is the one written molecule, though some would condense or form dimers, as those of Al and Ga do strongly. Plane-wave PAW DFT, with no zero-point terms. Learned potentials proposed the structures, r²SCAN+rVV10 converged them, and any other method is a single point on those. RPBE has no dispersion term, so can put a state that dispersion binds, as it does a large adsorbed molecule, far too high. This sort missed our check against the temperatures at which chlorosilanes and TiCl₄ begin to etch fluoride powders, which tests only an order. Over 17 cases, the energy of an atom's whole removal from one flat face in r²SCAN+rVV10 put 28 of 38 like pairs (74%) in the measured order, where the mark was 75% and chance gives 50%. Those cases rest on seven slabs, and no other ligand or sort of surface was tested. With two or more ligands on the atom, one search alone can miss a far lower form. "], "members": [{"member": "GaF₃(01-12) at its fivefold site", "note": "[surface] + 2 HCl → [vacancy] + GaFCl₂ + 2 HF. In r²SCAN+rVV10 the vacancy can heal by 1.1 eV.", "r²SCAN+rVV10": 3.96, "HSE06-D3(BJ)": 3.31, "rev-vdW-DF2": 2.96, "RPBE": 1.53, "ωB97M-V": 3.73}, {"member": "GaF₃(01-12) at its sixfold site", "note": "[surface] + 2 HCl → [vacancy] + GaFCl₂ + 2 HF. In r²SCAN+rVV10 the vacancy can heal by 1.0 eV.", "r²SCAN+rVV10": 3.87, "HSE06-D3(BJ)": 3.19, "rev-vdW-DF2": 2.85, "RPBE": 1.3, "ωB97M-V": 3.57}, {"member": "GaF₃(01-12) with one added GaF₃ unit", "note": "[surface] + 2 HCl → [vacancy] + GaFCl₂ + 2 HF.", "r²SCAN+rVV10": 2.2, "HSE06-D3(BJ)": 1.57, "rev-vdW-DF2": 1.39, "RPBE": 0.19, "ωB97M-V": 1.98}, {"member": "amorphous GaF₃", "note": "[surface] + 2 HCl → [vacancy] + GaFCl₂ + 2 HF. In r²SCAN+rVV10 the vacancy can heal by 0.1 eV. Its own record lists a doubt.", "r²SCAN+rVV10": 2.31, "HSE06-D3(BJ)": 1.86, "rev-vdW-DF2": 1.69, "RPBE": 0.93, "ωB97M-V": 2.16}], "agreement": {"margin": 0.03, "all methods but RPBE": {"on_each_member's_sign": {"agree": 4, "disagree": 0}, "on_each_pair's_order": {"agree": 6, "disagree": 0}}, "all methods": {"on_each_member's_sign": {"agree": 4, "disagree": 0}, "on_each_pair's_order": {"agree": 6, "disagree": 0}}, "HSE06-D3(BJ) against r²SCAN+rVV10": {"on_each_member's_sign": {"agree": 4, "disagree": 0}, "on_each_pair's_order": {"agree": 6, "disagree": 0}, "mean_difference": -0.603, "mean_absolute_difference_as_percent_of_the_mean_size": 19.5, "mean_absolute_difference_in_changes_between_members_as_percent_of_their_mean_size": 10.4}, "rev-vdW-DF2 against r²SCAN+rVV10": {"on_each_member's_sign": {"agree": 4, "disagree": 0}, "on_each_pair's_order": {"agree": 6, "disagree": 0}, "mean_difference": -0.863, "mean_absolute_difference_as_percent_of_the_mean_size": 28.0, "mean_absolute_difference_in_changes_between_members_as_percent_of_their_mean_size": 20.3}, "ωB97M-V against r²SCAN+rVV10": {"on_each_member's_sign": {"agree": 4, "disagree": 0}, "on_each_pair's_order": {"agree": 6, "disagree": 0}, "mean_difference": -0.225, "mean_absolute_difference_as_percent_of_the_mean_size": 7.3, "mean_absolute_difference_in_changes_between_members_as_percent_of_their_mean_size": 6.7}, "RPBE against r²SCAN+rVV10": {"on_each_member's_sign": {"agree": 4, "disagree": 0}, "on_each_pair's_order": {"agree": 6, "disagree": 0}, "mean_difference": -2.1, "mean_absolute_difference_as_percent_of_the_mean_size": 68.0, "mean_absolute_difference_in_changes_between_members_as_percent_of_their_mean_size": 58.3}}}, {"quantity": "the energy to take up the last ligand from another reagent, in eV", "methods_and_checks": ["A model of a step in thermal atomic layer etching. Materials and reagents are varied systematically, so this pair needn't be a known or workable etch. Each value is the energy of its equation's right side less the left, so a large positive one is a very unfavourable step. What isn't in square brackets is a gas. Each gas is the one written molecule, though some would condense or form dimers, as those of Al and Ga do strongly. Plane-wave PAW DFT, with no zero-point terms. Learned potentials proposed the structures, r²SCAN+rVV10 converged them, and any other method is a single point on those. RPBE has no dispersion term, so can put a state that dispersion binds, as it does a large adsorbed molecule, far too high. This sort missed our check against the temperatures at which chlorosilanes and TiCl₄ begin to etch fluoride powders, which tests only an order. Over 17 cases, the energy of an atom's whole removal from one flat face in r²SCAN+rVV10 put 28 of 38 like pairs (74%) in the measured order, where the mark was 75% and chance gives 50%. Those cases rest on seven slabs, and no other ligand or sort of surface was tested. With two or more ligands on the atom, one search alone can miss a far lower form. "], "members": [{"member": "GaF₃(01-12) at its fivefold site", "note": "[Ga with 1 Cl] + SiCl₄ → [Ga with 2 Cl] + SiFCl₃. By a learned potential, the surface with 2 Cl on its Ga atom and 2 F fewer is metastable by about 0.7 eV.", "r²SCAN+rVV10": -0.3, "HSE06-D3(BJ)": -0.27, "rev-vdW-DF2": -0.27, "RPBE": 0.01, "ωB97M-V": -0.28}, {"member": "GaF₃(01-12) at its sixfold site", "note": "[Ga with 1 Cl] + SiCl₄ → [Ga with 2 Cl] + SiFCl₃. By a learned potential, the surface with 2 Cl on its Ga atom and 2 F fewer is metastable by about 0.5 eV.", "r²SCAN+rVV10": -0.37, "HSE06-D3(BJ)": -0.3, "rev-vdW-DF2": -0.34, "RPBE": 0.04, "ωB97M-V": -0.33}, {"member": "GaF₃(01-12) with one added GaF₃ unit", "note": "[Ga with 1 Cl] + SiCl₄ → [Ga with 2 Cl] + SiFCl₃.", "r²SCAN+rVV10": -0.68, "HSE06-D3(BJ)": -0.7, "rev-vdW-DF2": -0.69, "RPBE": -0.53, "ωB97M-V": -0.68}, {"member": "amorphous GaF₃", "note": "[Ga with 1 Cl] + SiCl₄ → [Ga with 2 Cl] + SiFCl₃. Its own record lists a doubt.", "r²SCAN+rVV10": -0.66, "HSE06-D3(BJ)": -0.64, "rev-vdW-DF2": -0.6, "RPBE": -0.38, "ωB97M-V": -0.63}], "agreement": {"margin": 0.03, "all methods but RPBE": {"on_each_member's_sign": {"agree": 4, "disagree": 0}, "on_each_pair's_order": {"agree": 4, "disagree": 0, "too_close_to_tell": 2}}, "all methods": {"on_each_member's_sign": {"agree": 2, "disagree": 1, "too_close_to_tell": 1}, "on_each_pair's_order": {"agree": 4, "disagree": 0, "too_close_to_tell": 2}}, "HSE06-D3(BJ) against r²SCAN+rVV10": {"on_each_member's_sign": {"agree": 4, "disagree": 0}, "on_each_pair's_order": {"agree": 4, "disagree": 0, "too_close_to_tell": 2}, "mean_difference": 0.025, "mean_absolute_difference_as_percent_of_the_mean_size": 7.0, "mean_absolute_difference_in_changes_between_members_as_percent_of_their_mean_size": 19.6}, "rev-vdW-DF2 against r²SCAN+rVV10": {"on_each_member's_sign": {"agree": 4, "disagree": 0}, "on_each_pair's_order": {"agree": 5, "disagree": 0, "too_close_to_tell": 1}, "mean_difference": 0.0275, "mean_absolute_difference_as_percent_of_the_mean_size": 6.5, "mean_absolute_difference_in_changes_between_members_as_percent_of_their_mean_size": 14.7}, "ωB97M-V against r²SCAN+rVV10": {"on_each_member's_sign": {"agree": 4, "disagree": 0}, "on_each_pair's_order": {"agree": 5, "disagree": 0, "too_close_to_tell": 1}, "mean_difference": 0.0225, "mean_absolute_difference_as_percent_of_the_mean_size": 4.5, "mean_absolute_difference_in_changes_between_members_as_percent_of_their_mean_size": 9.1}, "RPBE against r²SCAN+rVV10": {"on_each_member's_sign": {"agree": 2, "disagree": 1, "too_close_to_tell": 1}, "on_each_pair's_order": {"agree": 4, "disagree": 0, "too_close_to_tell": 2}, "mean_difference": 0.287, "mean_absolute_difference_as_percent_of_the_mean_size": 57.2, "mean_absolute_difference_in_changes_between_members_as_percent_of_their_mean_size": 56.6}}}, {"quantity": "the energy of the whole removal from this site by that reagent, in eV", "methods_and_checks": ["A model of a step in thermal atomic layer etching. Materials and reagents are varied systematically, so this pair needn't be a known or workable etch. Each value is the energy of its equation's right side less the left, so a large positive one is a very unfavourable step. What isn't in square brackets is a gas. Each gas is the one written molecule, though some would condense or form dimers, as those of Al and Ga do strongly. Plane-wave PAW DFT, with no zero-point terms. Learned potentials proposed the structures, r²SCAN+rVV10 converged them, and any other method is a single point on those. RPBE has no dispersion term, so can put a state that dispersion binds, as it does a large adsorbed molecule, far too high. This sort missed our check against the temperatures at which chlorosilanes and TiCl₄ begin to etch fluoride powders, which tests only an order. Over 17 cases, the energy of an atom's whole removal from one flat face in r²SCAN+rVV10 put 28 of 38 like pairs (74%) in the measured order, where the mark was 75% and chance gives 50%. Those cases rest on seven slabs, and no other ligand or sort of surface was tested. With two or more ligands on the atom, one search alone can miss a far lower form. "], "members": [{"member": "GaF₃(01-12) at its fivefold site", "note": "[surface] + 2 SiCl₄ → [vacancy] + GaFCl₂ + 2 SiFCl₃. In r²SCAN+rVV10 the vacancy can heal by 1.1 eV.", "r²SCAN+rVV10": 2.87, "HSE06-D3(BJ)": 2.44, "rev-vdW-DF2": 2.0, "RPBE": 0.6, "ωB97M-V": 2.68}, {"member": "GaF₃(01-12) at its sixfold site", "note": "[surface] + 2 SiCl₄ → [vacancy] + GaFCl₂ + 2 SiFCl₃. In r²SCAN+rVV10 the vacancy can heal by 1.0 eV.", "r²SCAN+rVV10": 2.78, "HSE06-D3(BJ)": 2.32, "rev-vdW-DF2": 1.9, "RPBE": 0.38, "ωB97M-V": 2.52}, {"member": "GaF₃(01-12) with one added GaF₃ unit", "note": "[surface] + 2 SiCl₄ → [vacancy] + GaFCl₂ + 2 SiFCl₃.", "r²SCAN+rVV10": 1.12, "HSE06-D3(BJ)": 0.7, "rev-vdW-DF2": 0.43, "RPBE": -0.73, "ωB97M-V": 0.94}, {"member": "amorphous GaF₃", "note": "[surface] + 2 SiCl₄ → [vacancy] + GaFCl₂ + 2 SiFCl₃. In r²SCAN+rVV10 the vacancy can heal by 0.1 eV. Its own record lists a doubt.", "r²SCAN+rVV10": 1.22, "HSE06-D3(BJ)": 0.99, "rev-vdW-DF2": 0.73, "RPBE": 0.01, "ωB97M-V": 1.12}], "agreement": {"margin": 0.03, "all methods but RPBE": {"on_each_member's_sign": {"agree": 4, "disagree": 0}, "on_each_pair's_order": {"agree": 6, "disagree": 0}}, "all methods": {"on_each_member's_sign": {"agree": 2, "disagree": 1, "too_close_to_tell": 1}, "on_each_pair's_order": {"agree": 6, "disagree": 0}}, "HSE06-D3(BJ) against r²SCAN+rVV10": {"on_each_member's_sign": {"agree": 4, "disagree": 0}, "on_each_pair's_order": {"agree": 6, "disagree": 0}, "mean_difference": -0.385, "mean_absolute_difference_as_percent_of_the_mean_size": 19.3, "mean_absolute_difference_in_changes_between_members_as_percent_of_their_mean_size": 10.3}, "rev-vdW-DF2 against r²SCAN+rVV10": {"on_each_member's_sign": {"agree": 4, "disagree": 0}, "on_each_pair's_order": {"agree": 6, "disagree": 0}, "mean_difference": -0.733, "mean_absolute_difference_as_percent_of_the_mean_size": 36.7, "mean_absolute_difference_in_changes_between_members_as_percent_of_their_mean_size": 19.8}, "ωB97M-V against r²SCAN+rVV10": {"on_each_member's_sign": {"agree": 4, "disagree": 0}, "on_each_pair's_order": {"agree": 6, "disagree": 0}, "mean_difference": -0.182, "mean_absolute_difference_as_percent_of_the_mean_size": 9.1, "mean_absolute_difference_in_changes_between_members_as_percent_of_their_mean_size": 7.2}, "RPBE against r²SCAN+rVV10": {"on_each_member's_sign": {"agree": 2, "disagree": 1, "too_close_to_tell": 1}, "on_each_pair's_order": {"agree": 6, "disagree": 0}, "mean_difference": -1.93, "mean_absolute_difference_as_percent_of_the_mean_size": 96.7, "mean_absolute_difference_in_changes_between_members_as_percent_of_their_mean_size": 58.6}}}]}